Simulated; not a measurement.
{"formula": "Y2Ni16Al", "space_group": "R3m", "property": "relaxed structure and formation energy", "method": {"name": "r²SCAN", "program": "dft", "known_error": "On magnetic metals in our tests, it missed measured formation enthalpies by 0.08 eV per atom and volumes by 2% on average. Its competing phases and elements may have used any of our builds. Put on one zero, their energies agreed within 0.13 meV per atom in nine of ten, but about one magnetic run in fifty ended in another state."}, "notes": ["A learned potential took the relaxation's first steps, and DFT finished it. No distortion of lower symmetry was looked for, except any that an order of spins or orbitals brings, so the crystal may be unstable against one.", "The hull is built from a list of measured and predicted phases of these elements, in the same method. Most of those were relaxed by a learned potential and then loosely by DFT, which in a few left the potential's cell as it was.", "In our tests the cohesive energies of 22 transition metals missed by 0.4 eV per atom on average, and a compound carries its elements' errors in proportion.", "The states at the Fermi level are averaged over about 0.1 eV.", "A label such as Y1 counts that element's sites, in the structure's order.", "The formation energy is relative to hcp Y (ferromagnetic in r²SCAN, unlike the real metal; the moments lower that metal by about 40 meV per Y atom), ferromagnetic fcc Ni and fcc Al.", "Our list of phases has no other structure of this formula, so none was compared.", "r²SCAN can give a metal moments that are too large, or that the real one lacks, and can choose the wrong order."], "structure": {"cell": {"a": 8.219, "c": 12.031}, "sites": [["Y", "3a", 0, 0, 0], ["Y", "3a", 0, 0, 0.3126], ["Ni", "3a", 0, 0, 0.552], ["Ni", "9b", 0.1654, 0.8346, 0.8309], ["Ni", "9b", 0.1675, 0.8325, 0.1423], ["Ni", "9b", 0.1677, 0.8323, 0.4873], ["Ni", "18c", -0.0002, 0.2957, 0.653], ["Al", "3a", 0, 0, 0.7436]], "relaxed_in": "r²SCAN", "before_relaxation": {"source": "a calculated one from the Alexandria database", "space_group": "R3m", "cell": {"a": 8.294, "c": 12.169}, "sites": [["Y", "3a", 0, 0, 0], ["Y", "3a", 0, 0, 0.3131], ["Ni", "3a", 0, 0, 0.552], ["Ni", "9b", 0.1657, 0.8343, 0.8323], ["Ni", "9b", 0.1672, 0.8328, 0.1425], ["Ni", "9b", 0.1679, 0.8321, 0.4879], ["Ni", "18c", 0, 0.2964, 0.6538], ["Al", "3a", 0, 0, 0.7439]]}}, "values": {"formation_energy_eV_per_atom": -0.243, "energy_above_hull_meV_per_atom": 31, "cohesive_energy_eV_per_atom": 4.78, "band_gap_eV": 0.0, "states_at_fermi_level_per_eV_per_atom": 1.0, "unenhanced_sommerfeld_coefficient_mJ_per_K2_per_mol_of_atoms": 2.35, "density_g_per_cm3": 8.1, "volume_Å3_per_atom": 12.35, "magnetic_order": "ferromagnetic", "kind_of_order_is_decided_in_this_method": true, "net_moment_μB_per_formula_unit": 6.26, "dimensions_of_bonding": 3, "is_polar": true, "nearest_neighbours_Å": {"Ni–Al": 2.3, "Ni–Ni": 2.35, "Y–Ni": 2.88}, "neighbours": {"Y1": "18 Ni at 2.91 to 3.20 Å and 1 Al at 3.09 Å", "Y2": "19 Ni at 2.88 to 3.18 Å", "Ni1": "1 Al at 2.30 Å, 12 Ni (3 at 2.51, 3 at 2.53 and 6 at 2.72 Å) and 1 Y at 2.88 Å", "Ni2": "8 Ni at 2.36 to 2.51 Å, 1 Al at 2.58 Å and 3 Y (1 at 2.98, 1 at 3.10 and 1 at 3.11 Å) [distorted icosahedron]", "Ni3": "9 Ni at 2.38 to 2.53 Å and 3 Y (1 at 2.94, 1 at 3.07 and 1 at 3.14 Å) [distorted icosahedron]", "Ni4": "9 Ni at 2.35 to 2.51 Å, 1 Al at 2.53 Å and 2 Y at 3.18 and 3.20 Å [icosahedron]", "Ni5": "9 Ni at 2.35 to 2.72 Å, 1 Al at 2.66 Å and 2 Y at 2.91 Å [distorted icosahedron]", "Al": "13 Ni at 2.30 to 2.66 Å and 1 Y at 3.09 Å"}, "shortest_distances_of_other_pairs_Å": {"Y–Y": 3.76}, "lowest_mixture_of_other_formulas": [{"formula": "YNi5", "space_group": "P6/mmm", "share_of_atoms": 0.632, "formation_energy_eV_per_atom": -0.292, "structure_is_from": "the Materials Project"}, {"formula": "Ni3Al", "space_group": "Pm-3m", "share_of_atoms": 0.21, "formation_energy_eV_per_atom": -0.424, "structure_is_from": "the Materials Project"}, {"formula": "Ni", "share_of_atoms": 0.158}], "energy_above_that_mixture_meV_per_atom": 31}, "notes_on_the_results": {"notes": ["The relaxed crystal is itself among the listed phases, one from Alexandria."]}, "run_times": {"relaxation_and_ground_state": ["The learned potential PET-OMat, first guess at the structure, which DFT may not use (19 atoms): 12 s on 4 vCPUs (AMD EPYC).", "r²SCAN single point, 2 runs (19 atoms): 56 s (50 k-points, spin-polarised) and 71 s (200 k-points, light settings) on 4 vCPUs (Intel Xeon).", "r²SCAN single point, 18 runs (spin-polarised): from 15 s (19 atoms, 200 k-points, light settings) to 1.7 min (38 atoms, 200 k-points) on 16 vCPUs, summing to 8.8 min.", "r²SCAN relaxation (19 atoms, 175 k-points, spin-polarised, 5 steps): 28 s on 16 vCPUs (AMD EPYC).", "r²SCAN single point, 13 runs (38 atoms, 100 k-points, spin-polarised, light settings): 1.9 to 6.0 min each on 16 vCPUs, summing to 37 min.", "r²SCAN single point (38 atoms, 100 k-points, spin-polarised, light settings): 11 min on 32 vCPUs (AMD EPYC).", "r²SCAN single point, with its SCF unconverged (38 atoms, 100 k-points, spin-polarised, light settings): 7.3 min on 16 vCPUs (AMD EPYC).", "r²SCAN relaxation, with its SCF unconverged (38 atoms, 108 k-points, spin-polarised): 16 min on 16 vCPUs (AMD EPYC).", "r²SCAN relaxation (38 atoms, 108 k-points, spin-polarised, 3 steps): 33 min on 32 vCPUs (AMD EPYC).", "r²SCAN single point with band energies (19 atoms, 400 k-points, bands at 110 k-points, spin-polarised): 2.0 min on 16 vCPUs (Intel Xeon).", "Together these used 43 vCPU-hours."]}}